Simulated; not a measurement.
{"compound": "Sc(hfac)3", "formula": "C15H3F18O6Sc", "g_per_mol": 666.1, "ligands_with_charges_guessed_from_their_bond_lengths": {"hfac": "FC(F)(F)C(=O)C=C([O-])C(F)(F)F, bound by 2 O in the start"}, "crystal": "This packing is hypothetical. The start is the measured structure of Mo(hfac)3 (at 180 K, Champouret et al., 2010, doi:10.1107/S1600536810005489; COD 2225244), with its Mo replaced by Sc. A real crystal of the compound, if there is one, may pack or join in another way, which would probably make it less volatile. As it's used here, it's in P-3 and is made of molecules, with 6 C15H3F18O6Sc in a primitive cell.", "method": "Plane-wave PAW DFT in VASP 6.6.1, at 520 eV, without spin–orbit coupling. rev-vdW-DF2 relaxed the crystal, with its cell and in its starting symmetry unless a mode at Γ proved clearly unstable, and the free molecule. r²SCAN-D4, r²SCAN+rVV10 and, in all but the dearest crystals, PBE0-D4 are single points on those structures. The compound is taken to stay this crystal and to evaporate whole: melting, other crystal forms, the loss of a ligand and decomposition weren't calculated, so a value doesn't show that it can be sublimed. Each molecule is in a cube that keeps it over 9 Å from its images, with a dipole correction. The crystal's k-mesh is 2×1×1 for its energies, in a primitive cell of 11.2×18.5×18.5 Å, and repeats over at least 10.5 Å for its relaxation. PBE0's exact exchange is cut off at 7 Å in both phases. No larger or smaller molecule was tried in the vapour. Every method shares rev-vdW-DF2's harmonic vibrations. The crystal has no thermal expansion or disorder, which overstates the entropy of sublimation and the pressure. The gas is ideal, with one conformer and any mirror image. Above its melting point the real pressure is the liquid's, which is lower. The vibrations come from finite differences, of 0.007 Å in the gas and 0.015 Å in the crystal, in a cell of 258 atoms at one k-point, with Phonopy and no dipole–dipole correction. Imaginary modes count as real, and none as under 8 cm⁻¹. By our own approximation, each group that can turn has a weak further spring, so that its entropy tends to a free rotor's and doesn't grow without limit.", "known_errors": ["In a check against measurements, rev-vdW-DF2 met our marks for enthalpies and temperatures, but missed our mark for changes between like compounds. They're mostly halides, carbonyls, cyclopentadienyls and β-diketonates, with no amide or alkoxide. Some vibrations, single points and gases' shapes were redone after its first scores.", "On 69 measured crystals the enthalpy's mean error was 13% in rev-vdW-DF2, 13% in r²SCAN-D4, 19% in r²SCAN+rVV10 and 11% in PBE0-D4, with biases of +8%, +3%, +17% and +3%. Part of that is the measurements', as two of one compound differ by 13% on average, in the 39 that have several. In rev-vdW-DF2 the change between 92 like pairs was off by 14 kJ/mol (81% of its mean size), with the right sign in 40 of the 53 changes of 10 kJ/mol or more.", "On 29, the kelvins at which a measured pressure is reached were off by 8%, 12%, 8% and 12%, in that order of methods, and the pressures by a mean 1.0, 1.6, 1.0 and 1.7 powers of ten. For the 16 metal-organics, hypothetical packings included, log10 of the calculated pressure over the measured one averaged +1.2, +1.9, +0.1 and +2.4, and 9 M(acac)3's entropies of sublimation were 12 to 20% too high, which r²SCAN+rVV10's high enthalpies offset.", "Hypothetical packings were off by 24% in 25 enthalpies and 15% in 6 temperatures, in rev-vdW-DF2. The worst temperature, ZrBr4's, was off by -44%.", "A second DFT program, our DFT code, repeated 44 early crystals' static energies on the same structures. It differed by a mean 1.5% in r²SCAN+rVV10, but was always lower in rev-vdW-DF2: by 4 to 7% for compounds with carbon, and by up to 18% for halides.", "In small crystals, 680 eV (six tested) or finer grids (five) moved the static energies by 0.6% at most. Another 3 Å on the least vacuum and the mesh's least repeat (eleven) moved them by up to 0.3%, or 2% in SbI3. A larger cell for the vibrations moved six crystals' entropies by up to 1.6%, and their lowest optical modes by up to 7%, but in 39 whose first cell had forces of over 0.04 eV/Å it moved the entropy by up to 6%, and in 17 of those a low mode by 10 to 58%. ", "For a random 30 early molecules of over 35 atoms, a longer search of the gas's shapes, from another seed, gained at most 0.6 kJ/mol (0.3% of the static energy). "], "spin": {"net_unpaired_electrons": "0", "about": "No other spin of the crystal's own molecule was calculated."}, "sublimation": [{"change": "Sc(hfac)3, crystal → Sc(hfac)3, gas", "static_energy_kJ_per_mol": {"rev-vdW-DF2": 126.9, "r²SCAN-D4": 130.2, "r²SCAN+rVV10": 160.6, "PBE0-D4": 111.4, "range": "49.2 kJ/mol, 37% of their mean size"}, "enthalpy_at_298_K_kJ_per_mol": {"rev-vdW-DF2": 121.4, "r²SCAN-D4": 124.7, "r²SCAN+rVV10": 155.2, "PBE0-D4": 106.0, "range": "49.2 kJ/mol, 39% of their mean size"}, "entropy_at_298_K_and_1_bar_J_per_mol_K": 324, "zero_point_change_kJ_per_mol": -4.0}], "vapour_pressure_over_the_crystal": {"°C": [0, 25, 50, 100], "log10_Pa": {"r²SCAN-D4": [-1.9, 0.1, 1.8, 4.5], "r²SCAN+rVV10": [-7.7, -5.2, -3.1, 0.2], "PBE0-D4": [1.7, 3.4, 4.8, 7.1]}, "K_at_which_it_is_133_Pa_(1_Torr)": {"rev-vdW-DF2": 320, "r²SCAN-D4": 329, "r²SCAN+rVV10": 410, "PBE0-D4": 279, "range": "131 K, 39% of their mean size"}}, "parts_of_the_first_static_energy_kJ_per_mol": {"parting_the_rigid_molecules_in_rev-vdW-DF2": 131.4, "their_relaxing_in_the_gas_in_rev-vdW-DF2": -4.5, "the_D4_term_of_r²SCAN-D4": 80.5, "the_D4_term_of_PBE0-D4": 135.6}, "in_rev-vdW-DF2": {"mean_bonds_Å": {"relaxed_crystal": {"Sc–O": 2.104}, "gas": {"Sc–O": 2.101}}, "crystal": {"density_g_per_cm3": 2.0, "short_contacts_between_molecules_Å": {"F···H": 2.4, "F···C": 3.06, "F···F": 2.86, "Sc···F": 3.92}, "lowest_optical_modes_at_Γ_cm-1": "9 10 10 14 15 15 15 17 22 22 23 23", "space_group": "P-3", "hall_symbol": "-P 3", "cell_Å_and_degrees": [18.509, 18.509, 11.185, 90.0, 90.0, 120.0], "fractional_sites": "Sc 0.0000 0.0000 0.2046; Sc 0.6667 0.3333 0.0158; Sc 0.6667 0.3333 0.5852; F 0.1702 0.8880 0.0463; F 0.2881 0.0072 0.0573; F 0.1913 0.9916 0.9293; F 0.2521 0.2116 0.4055; F 0.3026 0.1279 0.4361; F 0.1891 0.1063 0.5295; F 0.3935 0.1806 0.1934; F 0.4691 0.2752 0.3278; F 0.3769 0.2891 0.2216; F 0.5937 0.5275 0.8516; F 0.5245 0.4171 0.7377; F 0.4579 0.4487 0.8717; F 0.5120 0.4545 0.3944; F 0.6244 0.5775 0.3704; F 0.6110 0.4688 0.2715; F 0.8599 0.6179 0.7190; F 0.7665 0.5581 0.8615; F 0.7622 0.6511 0.7441; O 0.0899 0.9849 0.1107; O 0.1043 0.0693 0.3158; O 0.5609 0.2948 0.1246; O 0.6090 0.3884 0.9206; O 0.6249 0.3986 0.4775; O 0.7192 0.4467 0.6803; C 0.2089 0.0426 0.2385; C 0.1637 0.0016 0.1362; C 0.1760 0.0760 0.3200; C 0.2045 0.9726 0.0414; C 0.2307 0.1306 0.4240; C 0.4893 0.3589 0.0373; C 0.5011 0.3098 0.1211; C 0.5447 0.3945 0.9420; C 0.4345 0.2642 0.2177; C 0.5292 0.4469 0.8499; C 0.6846 0.5339 0.5656; C 0.6381 0.4729 0.4803; C 0.7227 0.5161 0.6598; C 0.5964 0.4944 0.3780; C 0.7776 0.5868 0.7475; H 0.2715 0.0528 0.2514; H 0.4355 0.3675 0.0447; H 0.6914 0.5956 0.5583"}, "gas": {"Sc(hfac)3": {"search": "The learned potential OrbMol-v2 relaxed 16 shaken starts, with any groups turned, and no other isomer tried. DFT relaxed the shape that it has in the crystal's start, and the potential's lowest. The second ended lower, by 0.5 kJ/mol. It was then relaxed again from a more symmetric shape nearby, which gained under 0.3 kJ/mol, if anything. They tied, so the one with more exact symmetry is kept, or else the lower.", "ligand_atoms_at_bonding_distance": "Sc has 6 O", "symmetry_within_0.4_Å": {"symmetry_number": 6, "is_chiral": true}, "lowest_modes_cm-1": "6 9 11 11 12 14 16 18 18 20 21 22", "structure_Å": "Sc 0.007 0.016 0.008; F -2.269 2.816 -3.163; F -3.846 3.521 -1.806; F -3.830 1.428 -2.475; F -1.698 2.524 3.701; F -2.362 4.290 2.575; F -0.216 3.908 2.852; F 3.159 -2.785 2.276; F 1.815 -3.493 3.863; F 2.501 -1.407 3.858; F -3.720 -2.228 1.991; F -2.667 -4.063 2.587; F -3.053 -3.661 0.461; F 1.712 -3.504 -2.760; F 2.574 -2.231 -4.331; F 0.392 -2.402 -4.131; F 2.890 3.212 -2.169; F 4.442 1.773 -2.760; F 4.156 2.268 -0.639; O -1.414 1.044 -1.146; O -0.529 1.507 1.391; O 1.161 -1.017 1.426; O -1.427 -1.375 0.657; O 0.575 -1.223 -1.595; O 1.646 1.118 -0.702; C -2.187 2.804 0.267; C -0.298 -2.693 2.294; C 2.482 -0.146 -2.544; C -2.146 2.058 -0.916; C -1.362 2.468 1.346; C 0.915 -2.004 2.191; C -1.394 -2.318 1.509; C 1.519 -1.156 -2.445; C 2.468 0.934 -1.656; C -3.041 2.466 -2.101; C -1.417 3.314 2.633; C 2.109 -2.434 3.064; C -2.724 -3.084 1.645; C 1.556 -2.335 -3.436; C 3.511 2.056 -1.811; H -2.861 3.651 0.347; H -0.391 -3.522 2.989; H 3.241 -0.198 -3.319"}}}, "doubts": ["Some of these results are doubtful; see the notes after them."], "notes_on_the_results": {"doubts": ["Free Sc(hfac)3 has 6 modes under 15 cm⁻¹ in size. Unless it's only a group's turning, such a mode swings too far in the harmonic model, and each may overstate the pressure two to four times."]}, "run_times": ["r²SCAN single point on a molecule, to choose its spin, in VASP (43 atoms): 121 s on 16 vCPUs (AMD EPYC).", "rev-vdW-DF2 relaxation of a crystal and its cell in VASP, 2 runs (258 atoms): 2,230 to 10,983 s each on 32 vCPUs (AMD EPYC, Intel Xeon).", "rev-vdW-DF2 force constants of a crystal by finite differences in VASP, 33 runs (258 atoms): 2,031 to 4,976 s each on 32 vCPUs (AMD EPYC, Intel Xeon).", "phonons and free energies from the force constants, in Phonopy (258 atoms): 8 s on 4 vCPUs (Intel Xeon).", "single points on a crystal, up to r²SCAN+rVV10, in VASP (258 atoms): 2,135 s on 32 vCPUs (AMD EPYC).", "single points on a crystal, up to PBE0, in VASP (258 atoms): 14,973 s on 32 vCPUs (AMD EPYC).", "rev-vdW-DF2 single point on a molecule in its crystal's shape, in VASP, 3 runs (43 atoms): 198 to 345 s each on 16 vCPUs (AMD EPYC).", "a search of a molecule's shapes, with the learned potential OrbMol-v2 (43 atoms): 69 s on 8 vCPUs (AMD EPYC).", "rev-vdW-DF2 relaxation of a molecule in VASP, 3 runs (43 atoms): 1,848 to 4,409 s each on 16 vCPUs (AMD EPYC).", "rev-vdW-DF2 force constants of a molecule by finite differences in VASP, 6 runs (43 atoms): 2,685 to 3,531 s each on 16 vCPUs (AMD EPYC, Intel Xeon).", "single points on a molecule, up to r²SCAN+rVV10, in VASP (43 atoms): 687 s on 16 vCPUs (Intel Xeon).", "single points on a molecule, up to PBE0, in VASP (43 atoms): 964 s on 16 vCPUs (Intel Xeon)."]}